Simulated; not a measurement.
{"formula": "TlGaSiO4", "space_group": "P31c", "property": "electric field gradients and quadrupole couplings", "method": {"name": "r²SCAN", "program": "dft", "known_error": "In our tests on 74 crystals, 83 quadrupole couplings of various elements lay typically 10% from the measured ones, and within 25% four times in five, though small ones can be far off."}, "notes": ["The gradients are for atoms at rest. Vzz is the tensor's principal value of largest size. A coupling is the size of eQVzz/h, for the isotope's tabulated quadrupole moment Q (Stone, IAEA, INDC(NDS)-0833, 2021). A site's number counts its element's sites in the structure's order.", "Spin–orbit coupling is left out, which can move the gradients at and beside Tl. In our tests it moved some heavy elements' by next to nothing, and Bi's in Bi₂Se₃ by over half.", "We haven't compared a gradient at Tl with measurement, so the known error doesn't cover it.", "The remaining notes are on the crystal's structure and ground state.", "The gap in r²SCAN is typically 20 to 30% too narrow, by our tests.", "With spin–orbit coupling a gap in r²SCAN is usually too narrow, so it needn't be nearer the real one than the gap without."], "values": {"sites": {"Tl": {"Vzz_1e21_V_per_m2": -3.76, "asymmetry": 0.0}, "Ga": {"Vzz_1e21_V_per_m2": 1.64, "asymmetry": 0.0, "Vzz_axis": "along c (towards a neighbouring O)", "isotope": "69Ga", "quadrupole_coupling_size_MHz": 6.76, "highest_NQR_line_MHz": 3.38}, "Si": {"Vzz_1e21_V_per_m2": 0.41, "asymmetry": 0.0}, "O1": {"Vzz_1e21_V_per_m2": 8.95, "asymmetry": 0.0, "isotope": "17O", "quadrupole_coupling_size_MHz": 5.54, "highest_NQR_line_MHz": 1.66}, "O2": {"Vzz_1e21_V_per_m2": 8.13, "asymmetry": 0.35, "isotope": "17O", "quadrupole_coupling_size_MHz": 5.03, "highest_NQR_line_MHz": 1.48}}}, "structure": {"cell": {"a": 5.263, "c": 8.989}, "sites": [["Tl", "2a", 0, 0, 0], ["Ga", "2b", "1/3", "2/3", 0.2004], ["Si", "2b", "1/3", "2/3", 0.8173], ["O", "2b", "1/3", "2/3", 0.9976], ["O", "6c", 0.0238, 0.3933, 0.7598]], "relaxed_in": "r²SCAN", "starting_structure": "a guess, made by putting other elements into another crystal's structure, and relaxing or resizing it with learned potentials"}, "ground_state": {"method": "r²SCAN", "program": "dft", "energy_above_hull_meV_per_atom": 0, "magnetic_order": "none"}, "notes_on_the_results": {"notes": ["By Löwdin's projections, Ga's p orbital along the axis of Vzz holds 0.42 electrons, and the two across it 0.42 each on average. These counts move charge from anions to cations, so they compare only between sites with like neighbours, and to about 0.03 electron. In our tests an imbalance of under 0.2 electron followed the gradient poorly."]}, "run_times": {"this_property": ["r²SCAN single point with electric field gradients (14 atoms, 245 k-points): 31 s on 4 vCPUs (Intel Xeon).", "r²SCAN single point (14 atoms, 245 k-points): 43 s on 4 vCPUs (Intel Xeon).", "Together these used 4.9 vCPU-minutes."]}}